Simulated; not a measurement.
{"formula": "Co2PdSn4", "space_group": "R-3m", "property": "Mössbauer parameters", "of": {"nucleus": "119Sn"}, "method": {"name": "r²SCAN", "program": "dft", "known_error": "In our tests its isomer shifts missed 27 measured ones by 0.12 mm/s on average, and its splittings were typically a quarter off, and too large for tin(II)."}, "notes": ["The parameters are for atoms at rest. Velocities are for the γ ray of 23.87 keV. The splitting has the sign of eQVzz, for the excited level's tabulated quadrupole moment Q of −132 mb (Stone, IAEA, INDC(NDS)-0833, 2021). A site's number counts its element's sites in the structure's order.", "The hyperfine field rests on the calculated magnetic order, leaves out its orbital and dipolar parts, and isn't given as a value. At Sb in Pd₂MnSb it was 15% too large (Phys. Rev. C 13, OSTI 7362589).", "The isomer shift is against CaSnO₃ or SnO₂, from the density at the nucleus by a straight line that is fitted to the measured shifts of 27 sites. How well it ranks similar crystals hasn't been tested.", "Spin–orbit coupling is left out, which can move the gradients at and beside Sn. In our tests it moved some heavy elements' by next to nothing, and Bi's in Bi₂Se₃ by over half.", "The gradients are those of the magnetic state, whose order, uneven filling of the orbitals or slight distortion can give a site a gradient or an asymmetry that the structure's symmetry forbids.", "The remaining notes are on the crystal's structure and ground state.", "r²SCAN puts the magnetic metals Cr, Fe and Co too low in energy beside many of their compounds, so one that has been made can seem unstable, most of all where that element is among its competing phases. r²SCAN puts grey tin, the reference for Sn, about 0.1 eV per atom too far below white tin, the metal (against the real difference in Mehl et al., arXiv:2010.07168). So a metal's formation energy can be about 0.1 eV too high for each Sn atom, as our fit to measured intermetallics also finds, with a wide scatter. That changes its energy above the hull only where elemental Sn is a competing phase."], "caution": "The crystal's structure or ground state is in some doubt; see the notes after the results.", "values": {"sites": {"Sn1": {"isomer_shift_mm_per_s": 1.77, "quadrupole_splitting_mm_per_s": -0.16, "Vzz_1e21_V_per_m2": 1.89, "asymmetry": 0.09, "Vzz_axis": "along c (towards a neighbouring Co)", "contact_hyperfine_field_T": null}, "Sn2": {"isomer_shift_mm_per_s": 1.92, "quadrupole_splitting_mm_per_s": -0.9, "Vzz_1e21_V_per_m2": 10.8, "asymmetry": 0.01, "Vzz_axis": "along c", "contact_hyperfine_field_T": null}}, "mean_isomer_shift_mm_per_s": 1.85}, "structure": {"cell": {"a": 4.08, "c": 27.378}, "sites": [["Co", "6c", 0, 0, 0.098], ["Pd", "3a", 0, 0, 0], ["Sn", "6c", 0, 0, 0.199], ["Sn", "6c", 0, 0, 0.3859]], "relaxed_in": "r²SCAN", "starting_structure": "a calculated one from the Alexandria database"}, "ground_state": {"method": "r²SCAN", "program": "dft", "energy_above_hull_meV_per_atom": 97, "magnetic_order": "antiferromagnetic", "kind_of_order_is_decided_in_this_method": false}, "notes_on_the_results": {"notes": ["At Sn1 the calculation gives a contact hyperfine field of size 0.8 T.", "At Sn2 the calculation gives a contact hyperfine field of size 0.4 T.", "By Löwdin's projections, Sn1's valence shell holds 1.39 s and 2.66 p electrons, of which the p orbital along the axis of Vzz holds 0.90 electrons, and the two across it 0.88 each on average; Sn2's valence shell holds 1.49 s and 2.62 p electrons, of which the p orbital along the axis of Vzz holds 0.80 electrons, and the two across it 0.91 each on average. These counts move charge from anions to cations, so they compare only between sites with like neighbours, and to about 0.03 electron. In our tests an imbalance of under 0.2 electron followed the gradient poorly. In a few test crystals an s electron was worth about +3.6 mm/s of shift, and a p electron −0.4.", "The remaining notes are on the crystal's structure and ground state.", "The magnetic order is undecided, since the lowest states are too close to rank with confidence. Only some starts reach its moments, and DFT often gives such a metal moments that the real one lacks, so this one's may not be real."]}, "run_times": {"this_property": ["r²SCAN single point with electric field gradients, 2 runs (14 atoms, spin-polarised): 43 s (320 k-points) and 92 s (700 k-points) on 16 vCPUs (AMD EPYC).", "r²SCAN single point (14 atoms, 392 k-points, spin-polarised): 65 s on 16 vCPUs (AMD EPYC).", "Together these used 53 vCPU-minutes."]}}